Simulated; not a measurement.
{"formula": "BaPuO4(OH)·H2O", "space_group": "P-1", "property": "magnetic ordering temperature, exchange couplings and magnons", "method": {"name": "r²SCAN+U (U = 1 eV on Pu) fit to collinear orders' energies, with a classical Monte Carlo", "program": "The DFT code and UppASD 6.0.2", "known_error": "Our tests had too few crystals with such spins to give its error."}, "notes": ["These values belong to the calculated collinear order, which may well not be the real one, and another order would have others.", "The couplings are from the energies of collinear orders, with the relaxed crystal held. 14 runs were made, in cells of up to 44 atoms. The k-meshes have 18 to 36 points.", "The Curie–Weiss temperature is much rougher than an ordering temperature, and can have the wrong sign where couplings compete.", "With the same couplings, quantum spins S would have mean-field and Curie–Weiss temperatures (S + 1)/S times as large as these classical ones.", "With a U the couplings and magnons may still be too strong. Classical spins order too low, which can hide that in the temperature.", "An element's sites are numbered as they come in the structure.", "The remaining notes are on the crystal's structure and ground state.", "With spin–orbit coupling a gap in r²SCAN+U is usually too narrow, so it needn't be nearer the real one than the gap without.", "r²SCAN+U can choose the wrong magnetic order, or give one to a crystal that really has none."], "caution": "The crystal's structure or ground state is in some doubt; see the notes after the results.", "values": {"curie_temperature_K": null}, "structure": {"cell": {"a": 6.737, "b": 6.988, "c": 7.395, "alpha": 89.5, "beta": 65.68, "gamma": 66.13}, "sites": [["Ba", "2i", 0.2091, 0.4599, 0.1672], ["Pu", "1a", 0, 0, 0], ["Pu", "1h", 0.5, 0.5, 0.5], ["O", "2i", 0.0769, 0.2314, 0.9801], ["O", "2i", 0.2115, 0.4921, 0.5389], ["O", "2i", 0.2481, 0.8407, 0.0705], ["O", "2i", 0.2925, 0.8649, 0.66], ["O", "2i", 0.3197, 0.082, 0.3268], ["O", "2i", 0.4659, 0.4346, 0.7521], ["H", "2i", 0.2633, 0.9539, 0.563], ["H", "2i", 0.3449, 0.9641, 0.2378], ["H", "2i", 0.4773, 0.0628, 0.3152]], "relaxed_in": "r²SCAN+U (U = 1 eV on Pu)", "starting_structure": "a guess, made by putting other elements into another crystal's structure, and relaxing or resizing it with learned potentials"}, "ground_state": {"method": "r²SCAN+U", "program": "dft", "energy_above_hull_meV_per_atom": 18, "magnetic_order": "ferrimagnetic"}, "notes_on_the_results": {"notes": ["Because of the f moments of Pu, none of the figures below is given as a value.", "They are fitted to E = −Σ J e·e over pairs of unit vectors, so a positive J favours parallel spins. There are 7 couplings, out to 7.0 Å, which take in those of longer bonds. Of the couplings, 2 are too small to tell from none, and taken as none. The fit misses the energies by 0.01 meV per spin, where those energies span 1.1 meV per spin. The spins are Pu1 1.0 and Pu2 1.0 μB, by the orders' net moments. Spin–orbit coupling is left out, and the functional describes the f moments of Pu badly, so what follows may be far from the truth. One of the orders lies 0.13 meV per spin below the calculated order.", "The chief couplings in meV, each with the first atom's number of such neighbours and how their spins lie: Pu1–Pu2 −0.35 (2 at 4.20 Å, opposed), −0.15 (2 at 6.14 Å, opposed); Pu2–Pu2 −0.09 (2 at 6.74 Å, parallel), −0.04 (2 at 6.99 Å, parallel); Pu1–Pu1 −0.02 (2 at 6.99 Å, parallel).", "All of one atom's couplings add up to: Pu1 +0.95, Pu2 +0.74 meV. In such a sum each counts as positive where it favours this order. In the model, parallel spins lie 0.99 meV per spin above this order, with the structure held.", "Cooled in UppASD, the model ends in another collinear order, 0.15 meV per spin below this order. That gain is 26.6% of the cooled state's energy. In that state the Pu2–Pu2 pairs at 6.74 Å that are parallel in this order have a mean cosine of −1.00, and the Pu2–Pu2 pairs at 6.99 Å that are parallel in this order have a mean cosine of −1.00.", "In a classical Monte Carlo (UppASD) the cooled state orders at 2.9 K, against 4.5 K in mean field. That state isn't the collinear order that was calculated. The Curie–Weiss temperature is −4.4 K for these classical spins.", "The remaining notes are on the crystal's structure and ground state.", "The ground state's moments on plutonium are the spins alone, without the orbital moments that spin–orbit coupling brings. The real moments on plutonium, and their order, may be quite different, or they may vanish.", "Its opposed Pu moments are equal, as in an antiferromagnet, and it counts as ferrimagnetic only because no symmetry relates their sites."]}, "run_times": {"this_property": ["r²SCAN+U single point, 14 runs (spin-polarised): from 22 s (22 atoms, 36 k-points) to 87 s (44 atoms, 18 k-points) on 16 vCPUs, summing to 12 min.", "UppASD, classical Heisenberg Monte Carlo temperature scan with the model's ground state (2 spins and 7 couplings per cell, supercells of some thousands of spins): 49 s on 16 vCPUs (AMD EPYC).", "Together these used 3.5 vCPU-hours."]}}